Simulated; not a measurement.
{"formula": "Zn3(HPO4)(SeO3)2·H2O", "space_group": "P-1", "property": "refractive index and optical absorption", "method": {"name": "r²SCAN by independent particles, moved to HSE06's gap, without excitons, local fields, phonons or spin–orbit coupling", "program": "dft", "known_error": "In our tests on 54 crystals with direct gaps over 1.2 eV, it missed the refractive index measured below the gap by 3% on average, while Abbe numbers were about a quarter too high, and absorption near the edge was often only half the measured."}, "notes": ["The onsets share the error of HSE06's gap. In our tests on 19 crystals other than halides to which it gave over 6 eV, HSE06 missed the measured gap, mostly an edge of absorption, by 0.65 eV on average, and was usually too narrow.", "Coordinates of k are in the reciprocal axes of the conventional cell.", "The remaining notes are on the crystal's structure and ground state.", "The gap in r²SCAN is typically 20 to 30% too narrow, by our tests."], "values": {"refractive_index_at_long_wavelengths": 1.74, "electronic_permittivity": 3.04, "refractive_index_at_589_nm": 1.76, "refractive_index_at_589_nm_by_polarisation": {"at 48° from c": 1.74, "at 28° from a": 1.75, "at 28° from b": 1.8}, "birefringence_at_long_wavelengths": 0.059, "birefringence_at_589_nm": 0.062, "abbe_number": 49, "onset_of_direct_absorption_at_1_per_μm_eV": 6.34, "onset_above_band_gap_eV": 0.17, "onset_of_direct_absorption_at_10_per_μm_eV": 6.6, "direct_absorption_at_589_nm_per_μm": 0, "efficiency_of_an_ideal_solar_cell_0.5_μm_thick_by_direct_absorption_percent": 0.0}, "structure": {"cell": {"a": 7.856, "b": 8.049, "c": 8.827, "alpha": 66.28, "beta": 68.69, "gamma": 69.78}, "sites": [["Zn", "1a", 0, 0, 0], ["Zn", "1h", 0.5, 0.5, 0.5], ["Zn", "2i", 0.0296, 0.6649, 0.805], ["Zn", "2i", 0.1719, 0.3056, 0.5836], ["H", "2i", 0.1267, 0.9652, 0.3011], ["H", "2i", 0.1857, 0.0534, 0.4008], ["H", "2i", 0.414, 0.8911, 1.0254], ["P", "2i", 0.3165, 0.2451, 0.8868], ["Se", "2i", 0.214, 0.5683, 0.2175], ["Se", "2i", 0.3406, 0.8431, 0.6905], ["O", "2i", 0.0454, 0.44, 0.3299], ["O", "2i", 0.0604, 0.7769, 0.2354], ["O", "2i", 0.1442, 0.0793, 0.2995], ["O", "2i", 0.1452, 0.8217, 0.865], ["O", "2i", 0.1587, 0.3943, 0.9537], ["O", "2i", 0.264, 0.0571, 0.9588], ["O", "2i", 0.2729, 0.0568, 0.5511], ["O", "2i", 0.2959, 0.7026, 0.6145], ["O", "2i", 0.3098, 0.4908, 0.3855], ["O", "2i", 0.3632, 0.3063, 0.6898], ["O", "2i", 0.4927, 0.2319, 0.9386]], "relaxed_in": "r²SCAN", "starting_structure": "a measured one from the Crystallography Open Database"}, "ground_state": {"method": "r²SCAN", "program": "dft", "energy_above_hull_meV_per_atom": 0, "magnetic_order": "none"}, "notes_on_the_results": {"notes": ["Every transition is moved up by 1.28 eV, which makes the least direct gap 6.19 eV, as in HSE06. The band gap in HSE06 is 6.16 eV, and without phonons nothing is absorbed between the two.", "The transition across r²SCAN's least direct gap, at a point near k = (0.26, 0.4, 0.62), is weak: its Kane energy 2|p|²/m is 0.04 eV, as a mean over polarisations. The first transition at that point whose mean Kane energy is 1 eV or more lies 1.03 eV higher.", "Some polarisation reaches 1 per μm at 6.22 eV, and at 6.37 eV all of them do, a spread of 0.15 eV. The first polarisation lies at 34° from c and the last at 44° from b, 81° apart. In between, the strongest absorption falls back to 1.3 per μm, at 6.32 eV.", "Up to 13 eV, the mean ε₂, smoothed by 0.1 eV, has peaks of 3.0 at 7.3 eV and 3.2 at 12.5 eV."]}, "run_times": {"this_property": ["HSE06 single point with band energies (40 atoms, 12 k-points, bands at 8 k-points): 36 s on 16 vCPUs (AMD EPYC).", "r²SCAN single point with independent-particle optics (40 atoms, 36 k-points, 248 bands, k·p interpolation between the k-points): 68 s on 16 vCPUs (AMD EPYC).", "r²SCAN single point with independent-particle optics (40 atoms, 36 k-points, 1 k-point for the optics, 70 empty bands): 29 s on 16 vCPUs (AMD EPYC).", "Together these used 35 vCPU-minutes."]}}